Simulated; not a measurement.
{"formula": "HfMn2SiC", "space_group": "Cmcm", "property": "magnetocrystalline anisotropy and orbital moments", "method": {"name": "r²SCAN with spin–orbit coupling, in the projected form, by second variation, summed by tetrahedra, without the spins' canting", "program": "dft", "known_error": "On 20 ferromagnetic metals in our tests, given their measured structures and orders, it had the measured easy direction for 16 and the anisotropy constant within a factor of two for 10, but another order can reverse its sign. r²SCAN has no unique form for spins that can tilt. On 60 random magnets with small cells, in the DFT code but with smearing, older PAW data and coarser k-meshes, the spin–orbit part in its multicollinear form, which we trust less, differed from the projected form's by a median of 21%, and had the other sign for 6."}, "notes": ["The anisotropy is for 0 K, and includes the dipolar energy. We haven't tested the orbital moments against measurements.", "The remaining notes are on the crystal's structure and ground state.", "r²SCAN can give a metal moments that are too large, or that the real one lacks, and can choose the wrong order."], "caution": "Some of these results are doubtful; see the notes after them.", "values": {"anisotropy_constant_MJ_per_m3": 0.12, "anisotropy_energy_meV_per_magnetic_atom": 0.024, "easy_axis": "c", "hard_axis": "b", "direction_is_clear_of_the_k_point_error": false, "orbital_moments_μB": {"spins along c": {"Hf": 0.011, "Mn": 0.023}, "spins along a": {"Hf": -0.003, "Mn": 0.024}}}, "structure": {"cell": {"a": 3.399, "b": 10.715, "c": 6.917}, "sites": [["Hf", "4c", 0, 0.4654, 0.25], ["Mn", "8f", 0, 0.1664, 0.0552], ["Si", "4c", 0, 0.7414, 0.25], ["C", "4a", 0, 0, 0]], "relaxed_in": "r²SCAN", "starting_structure": "a calculated one from the Alexandria database"}, "ground_state": {"method": "r²SCAN", "program": "dft", "energy_above_hull_meV_per_atom": 200, "magnetic_order": "antiferromagnetic"}, "notes_on_the_results": {"notes": ["In the calculated order, spins are parallel out to 3.40 Å, and opposed in all of the Mn–Mn pairs at 3.65 Å and in none at 4.22 Å. The real crystal's pattern can be another.", "Spin–orbit coupling is added to the collinear state by second variation. In r²SCAN the spin moments within atomic spheres are Mn ±1.72, Si ±0.08 μB.", "The easiest direction comes out as c. Spins along a cost 0.0243 meV per magnetic atom more, and along b, the hardest, 0.2815. The barrier between the first two is K = 0.123 MJ/m³, to within about 0.069 from the k-points and how they are summed. K is too near its error, so which direction is easier isn't settled.", "In meV per magnetic atom, the energy along a less that along c is made of +0.0017 from spin–orbit coupling in second variation with smearing, +0.0271 from removing the smearing and −0.0045 from the dipolar fields between the atoms (without a sample's shape). Half the change in each element's spin–orbit energy is Hf +0.1544, Mn −0.1459, Si −0.0035, C +0.0002. That splits what two elements cause together equally between them, and would add up to the first part if second order were exact. The shares leave out what removing the smearing adds, so they are at best a rough guide to which element causes the anisotropy.", "Orbital moments are means over a site's atoms, projected on orthogonalised (Löwdin) atomic orbitals, in second variation, and positive where parallel to the atom's spin.", "The elements' parts nearly cancel, so second variation may be far off a self-consistent result.", "The dipolar part is summed over the spin density of the run without spin–orbit coupling. It leaves out each atom's field on itself, taking an atom to be all the points that lie nearest to it. With touching spheres as the atoms, it would be −0.0083 meV per magnetic atom, in place of −0.0045.", "In its projected form, r²SCAN sees the spin density only along the direction that is being tested, so a tilt of the spins away from that direction has no exchange field. Symmetry lets the spins cant when they lie along some of these directions. The projected form leaves out the energy of that canting, which can exceed the whole anisotropy, and reverse its sign.", "The finest k-mesh has 4,374 points. The directions' energies are summed on it by tetrahedra, which have no smearing but converge more slowly with the k-mesh. The density, the spin and orbital moments and the elements' shares have a Gaussian smearing of 0.1 eV. The PAW data and the cutoff, of 528 eV, are the defaults of the DFT code."]}, "run_times": {"this_property": ["r²SCAN single point (20 atoms, 162 k-points, spin-polarised): 35 s on 8 vCPUs (Intel Xeon).", "NumPy and SciPy, dipolar sum over the spin density: 9 s on 8 vCPUs (Intel Xeon).", "r²SCAN single point with force-theorem magnetic anisotropy, continued from the converged state, 2 runs (20 atoms, 162 k-points, spin-polarised): 9.3 min (1,296-point k-mesh for the non-self-consistent bands) and 22 min (4,374-point k-mesh for the non-self-consistent bands) on 8 vCPUs (Intel Xeon).", "Together these used 4.2 vCPU-hours."]}}